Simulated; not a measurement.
{"formula": "PtC8H12S4", "space_group": "P-1", "property": "orbital make-up of the electronic states", "method": {"name": "r²SCAN+rVV10, with Löwdin's projections of the states", "program": "our DFT code", "known_error": "In our tests on 61 crystals, our DFT code and VASP agreed within 0.05 eV on a centre and 1 point on a share nine times in ten, but another choice of orbitals often changes a share by 10 to 60% of itself, and typically moves a centre by 0.1 eV, or by 0.3 for an early metal's d and 0.7 for a metal's p."}, "notes": ["Our DFT code projects the states on free atoms' orbitals, made orthogonal by Löwdin's method, and our own script averages over energy, so counts and shares are approximate.", "A shell's centre is the mean energy of the middle 80% of its filled states, over all its element's atoms, and its marks are the means around their 10% and 90% points. Its count includes its share of the bonds, so a formally empty shell has one too.", "Energies are from the valence-band top, and states are counted down to −12 eV, or −17 for C 2p and S 3p. A shell may have gaps between its marks, so its centre is a mean and needn't be a level. Weight in a distant band can pull a mark far out, and the centre too.", "The shares of the highest filled and the lowest empty state are means over any states that are degenerate with them. Those within 0.3 eV can differ, since a flatter band nearby can outweigh that state.", "The rest of the states lies in shells that aren't named, such as most elements' outer s, or in no orbital, as between the atoms. Most metals' empty p shells aren't projected on, so their neighbours' counts and shares take in part of that weight.", "These states are calculated without spin–orbit coupling, which would split Pt 5d."], "caution": "The crystal's structure or ground state is in some doubt; see the notes after the results.", "structure": {"cell": {"a": 6.905, "b": 7.147, "c": 7.448, "alpha": 61.9, "beta": 62.47, "gamma": 88.5}, "sites": [["Pt", "1a", 0, 0, 0], ["C", "2i", 0.159, 0.7505, 0.7191], ["C", "2i", 0.1665, 0.6479, 0.5823], ["C", "2i", 0.3227, 0.7501, 0.7778], ["C", "2i", 0.4861, 0.3525, 0.2942], ["H", "2i", 0.0221, 0.6574, 0.5576], ["H", "2i", 0.1684, 0.4754, 0.674], ["H", "2i", 0.3197, 0.7305, 0.4072], ["H", "2i", 0.376, 0.3409, 0.2304], ["H", "2i", 0.3855, 0.2716, 0.4875], ["H", "2i", 0.4506, 0.4747, 0.7758], ["S", "2i", 0.0566, 0.1303, 0.1992], ["S", "2i", 0.3107, 0.8665, 0.9354]], "relaxed_in": "r²SCAN+rVV10", "starting_structure": "a measured one from the Crystallography Open Database"}, "values": {"filled_shells": {"Pt 5d": {"electrons_per_atom": 8.5, "centre_eV": -3.44, "lower_mark_eV": -6.4, "upper_mark_eV": -1.6}, "C 2p": {"electrons_per_atom": 3.2, "centre_eV": null, "lower_mark_eV": null, "upper_mark_eV": -2.7}, "H 1s": {"electrons_per_atom": 0.6, "centre_eV": -5.76, "lower_mark_eV": -9.0, "upper_mark_eV": -3.7}, "S 3p": {"electrons_per_atom": 4.2, "centre_eV": -3.7, "lower_mark_eV": -7.8, "upper_mark_eV": -1.4}}, "shares_within_0.3_eV_of_the_valence_band_top_percent": {"C 2p": 49, "S 3p": 42, "H 1s": 4, "Pt 5d": 1, "the rest": 4}, "shares_within_0.3_eV_of_the_conduction_band_bottom_percent": {"S 3p": 57, "C 2p": 27, "Pt 5d": 12, "H 1s": 3, "the rest": 2}, "shares_of_the_highest_filled_state_percent": {"C 2p": 50, "S 3p": 43, "H 1s": 4, "the rest": 4}, "shares_of_the_lowest_empty_state_percent": {"S 3p": 60, "C 2p": 22, "Pt 5d": 14, "H 1s": 2, "the rest": 2}}, "ground_state": {"method": "r²SCAN+rVV10", "program": "our DFT code", "energy_above_hull_meV_per_atom": 89, "magnetic_order": "none"}, "notes_on_the_results": {"notes": ["Part of C 2p lies far down, among the s bands, which pull its lower mark down to −12.0 eV, and can pull its centre too, which comes out at −6.12 eV, so neither is given as a value.", "The remaining notes are on the crystal's structure and ground state.", "In r²SCAN+rVV10, a gap as narrow as this crystal's is often half the real one, or less."]}, "run_times": {"this_property": ["Our DFT code, r²SCAN+rVV10 single point with density of states (25 atoms, 5×5×5 k-mesh, 900-point k-mesh for the density of states): 55 s on 16 vCPUs (AMD EPYC)."]}}